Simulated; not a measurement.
{"formula": "Hg2ZnS3", "space_group": "Cmc2_1", "property": "point defect", "of": {"defect": "Zn vacancy"}, "method": {"name": "HSE06 supercell at one k-point, with the atoms held where r²SCAN left them after a search in PBEsol, and corrected for its size", "program": "VASP 6.6.1, with our DFT code for the band gap and the permittivities, and pydefect 0.10.1 for the correction", "known_error": "This sort of defect wasn't checked systematically, but donors' levels deeper than 0.1 eV were 0.3 eV from measured ones on average, and anion vacancies' 0.5 eV."}, "notes": ["Charges from +4 to −2 were calculated, in a supercell of 48 atoms whose images lie 9.7 Å apart. There, at one mean-value k-point, away from Γ, VASP relaxed 39 defect structures with PBEsol, and then, with r²SCAN, the best at each charge that the defect held. A relaxation stops, often at its first step in the second functional, once it is predicted to gain under 4 meV more in the first or 8 meV in the second, and that gain is counted. One that runs out of steps may have up to 50 meV left. The size correction (after Kumagai and Oba) uses a static permittivity of 15.1 to 16.4 by axis.", "At a charge of 0 or above, the vacancy's holes can bond the anions around it in many ways. So further starting structures brought those anions together, or moved one towards the empty site. The most promising new structures, if any, were also relaxed in r²SCAN, and count where it finds them clearly lower. A still lower one isn't ruled out.", "Only the nearest neighbours are listed, so longer bonds may be left out."], "caution": "The crystal's structure or ground state is in some doubt; see the notes after the results.", "structure": {"cell": {"a": 12.163, "b": 7.035, "c": 6.626}, "sites": [["Hg", "8b", 0.1621, 0.1712, 0], ["Zn", "4a", 0, 0.3397, 0.4985], ["S", "4a", 0, 0.3579, 0.8524], ["S", "8b", 0.1558, 0.1774, 0.3876]], "relaxed_in": "r²SCAN", "starting_structure": "a calculated one from the Alexandria database"}, "values": {"host_band_gap_eV": 1.26, "stable_charges": [4, 2, 0, -2], "transition_levels": [{"charges": "+4/+2", "above_valence_band_eV": 0.32, "below_conduction_band_eV": 0.94}, {"charges": "+2/0", "above_valence_band_eV": 0.71, "below_conduction_band_eV": 0.55}, {"charges": "0/-2", "above_valence_band_eV": 0.86, "below_conduction_band_eV": 0.4}]}, "ground_state": {"method": "r²SCAN", "program": "our DFT code", "energy_above_hull_meV_per_atom": 27, "magnetic_order": "none"}, "notes_on_the_results": {"notes": ["VASP then ran HSE06 on seven of the defect's structures and on the perfect cell, with the atoms held. Those are the states that were stable in r²SCAN or might become so, and the hybrid hasn't tested any other charge. The valence-band top is the perfect cell's highest level, moved by r²SCAN's step from its k-point to the true top, and the gap of 1.3 eV is HSE06's by our DFT code. These values leave out spin–orbit coupling, which narrows the ground state's gap by 0.02 eV.", "As the Fermi level rises through the gap, the defect's charge goes from +4 to +2, then 0, then −2. (+4/+2) lies 0.32 eV above the valence-band top and 0.94 eV below the conduction-band bottom. It takes more than one electron at once (negative U), and there the charge +3 lies 0.17 eV higher. (+2/0) lies 0.71 eV above the valence-band top and 0.55 eV below the conduction-band bottom. It takes more than one electron at once (negative U), and there the charge +1 lies 0.36 eV higher. (0/−2) lies 0.86 eV above the valence-band top and 0.40 eV below the conduction-band bottom. It takes more than one electron at once (negative U), and there the charge −1 lies 0.49 eV higher.", "Counting from the valence-band top, the study from r²SCAN's energies, in the same gap, has (+4/+2) at 0.21 eV; (+2/0) at 0.58 eV; (0/−2) at 0.76 eV.", "At a charge of −2, its 4 nearest S (at first 2.34 Å away) move about 0.1 Å inwards. At a charge of 0, one S atom nearby moves 1.0 Å, and then has 1 S at 2.09 Å, while one other S atom moves 0.7 Å. At a charge of +2, one S atom nearby moves 2.0 Å, into the empty site, and then has 2 S at 2.06 Å. At a charge of +4, one S atom nearby moves 2.0 Å towards the site, and then has 2 S at 1.98 to 2.10 Å, while one other S atom moves 1.9 Å towards the site, and 4 atoms have between them formed 3 S–S bonds of 1.98 to 2.10 Å.", "The remaining notes are on the crystal's structure and ground state.", "Without spin–orbit coupling, a narrow gap in r²SCAN of a compound of Sb, Te, Hg or Tl can be too wide as well as too narrow."]}, "run_times": {"this_property": ["Our DFT code, r²SCAN single point (12 atoms, 36 k-points): 11 s on 4 vCPUs (AMD EPYC).", "Our DFT code, HSE06 single point (12 atoms, 64 k-points): 1.7 min on 16 vCPUs (AMD EPYC).", "Our DFT code, r²SCAN single point with band energies (12 atoms, 64 k-points, bands at 4 k-points): 15 s on 4 vCPUs (AMD EPYC).", "Our DFT code, r²SCAN DFPT Γ-point phonons, permittivity and Born charges with their ground state (12 atoms, 126 k-points, further k-points of its own for the field's response): 1.8 min on 16 vCPUs (AMD EPYC).", "pydefect, finite-size charge corrections, 45 runs: 2 to 4 s each on 4 vCPUs, summing to 1.7 min.", "Its runs, timed or not, include those on the perfect crystal, and the semilocal search for the defect's structures."]}}